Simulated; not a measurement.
{"title": "CCl₄ breaking its C–Cl bond, on bare NiSi(010), in the setting Pnma, whose b is the shortest axis", "sort": "an etchant's dissociation", "process": "chemical etching, by neutral molecules or atoms in a vacuum, with no ions, light or solvent", "equation": "the surface + CCl₄(g) → CCl₂ (on 2 Ni) + 2 Cl (each on 1 Si), where the CCl₂ is held only through its Cl, with no bond from its C to the surface", "notation": "A star marks an atom that is bound to the rest of the solid, a dot a dangling bond, and (g) one molecule or atom in the gas.", "surface": "bare NiSi(010), in the setting Pnma, whose b is the shortest axis.", "molecules": ["CCl₄, carbon tetrachloride"], "series": [{"series": "A molecule breaks one of its bonds on a bare surface (the surface: bare NiSi(010), in the setting Pnma, whose b is the shortest axis)", "what_changes": "the etchant", "here": "CCl₄"}, {"series": "A molecule breaks one of its bonds on a bare surface (the etchant: CCl₄)", "what_changes": "the surface and its site", "here": "bare NiSi(010), in the setting Pnma, whose b is the shortest axis"}], "method": {"slab": "The slab was cut from the bulk crystal, with 5 atomic layers. The lowest 2 are held at the bulk's places. For this record DFT relaxed all but the 32 held atoms of the slab's 80 (Ni₄₀Si₄₀), in a periodic cell of 10.18 by 11.09 Å at 90° (1.13 nm²) that is 25 Å high.", "dft": "Plane-wave PAW DFT, with a cutoff of 510 eV (around which the plane waves fade out), a 3×3 mesh of k-points shifted from Γ by 0.5 and 0.5 of a step, Gaussian smearing of 0.2 eV and a dipole correction. Each gas is one molecule in a box, at the same cutoff. Structures were converged on r²SCAN+rVV10's own forces, to 0.03 eV/Å unless a doubt says otherwise, by our optimiser, in which a learned potential only chooses the next point. Each energy is then a single point with a search for lower electronic states, magnetic ones included. The values in rev-vdW-DF2 and RPBE are such single points on r²SCAN+rVV10's structures, and not those methods' own minima or saddles. RPBE has no dispersion term, so can put a state that dispersion binds, as it does a large adsorbed molecule, far too high.", "search": "Paths were searched with the potential PET-MAD (PET-MAD-S 1.6, learned from r²SCAN without spin), with D3(BJ) added. From 16 choices of reacting atoms it relaxed 108 poses with the bonds half made, tried to climb from 19 of them to saddles, and drove the bonds from 10 other starts, and found 20 paths, repeats included. The choices were of these sorts: with only Cl drawn to Si; with only Cl drawn to Ni; with Cl drawn to Ni and C to Si; with Cl drawn to Si and C to Ni; with Cl drawn to Si and C to Si; with Cl drawn to Ni and C to Ni. 6 of the lowest paths were then tried in DFT. The record gives one that runs downhill from the gas if there is one, and otherwise the lowest, preferring those without side reactions. Each saddle has a negative curvature in DFT, and was followed down on both sides. A lower path, or another reaction altogether, may exist. Any barrier between the gas and the path's start wasn't searched for in DFT. Beside those counts, a second search from 40 new starts, with another learned potential, offered DFT two further paths. The path that is given came from it. The lowest product was sought from poses of the whole gas, and then by 610 relaxations in another learned potential, with the fragments set down at random sites or as in like cases' products. DFT relaxed 2 of the forms that those searches gave. The times that are listed leave out those searches' runs on the potentials.", "zero_point_terms": "They are harmonic, from the vibrations of 12 atoms at and around the reacting bonds, with all the others held.", "warnings": "The optimiser's points go through the program's interface for dynamics, which can warn of a trajectory's energy whenever the search jumps to an unrelated structure. A real change of electronic state at a given structure shows against its single point, and is then listed as a doubt."}, "known_errors": ["This sort of step hasn't been checked against measurements. Where 17 saddles from the same search were set against experiments, mostly for small molecules on silicon and metals, r²SCAN+rVV10's energy from the gas was off by 0.38 eV on average (70% of their mean size), and too low in 16. In a related check of 14 measured bonds of H, O, Cl and I atoms to metals, r²SCAN+rVV10 overbound by a mean 12% (28% in the four with a halogen), where RPBE erred by 5%.", "In a random 44 steps with a whole barrier, a harder search from another seed moved that by a mean 0.04 eV (3%), and lowered no highest saddle by over 0.05 eV, but in two it found only a barrier 0.3 or 0.5 eV (5 or 48%) higher. Of eight with a partial or stray path, it lowered one by 1.05 eV (75% of those barriers' mean). Of 11 with no barrier, it gave a saddle in one. ", "Energies are electronic ones, extrapolated to no smearing, with no zero-point, thermal or entropy terms and no spin–orbit coupling. They hold for this slab and coverage, and the slab's size wasn't varied for this case."], "doubts": ["Some of these results are doubtful; see the notes after them."], "reacting_bonds": {"mechanism_searched": "One C–Cl bond parts. The halves were drawn towards open atoms of the surface, but are free to end anywhere, or to part further.", "site_and_mechanism": "with only Cl drawn to Si", "bonds_to_break": ["Cl82–C81"], "pairs_that_the_search_drew_together": ["Si73–Cl82"]}, "outcome": "One saddle was found on the path. The lowest product found with no other bond of the gas parted is CCl₃ (on 1 Ni and 1 Si) + Cl (on 1 Si).", "values": [{"quantity": "barrier", "definition": "The energy of the saddle less that of the path's start.", "eV": {"r²SCAN+rVV10": 0.12, "rev-vdW-DF2": 0.12, "RPBE": 0.11}, "agreement": "The slab's 2 methods with dispersion span 0.00 eV, or 0% of r²SCAN+rVV10's value.", "zero_point_term_to_add_eV": {"r²SCAN+rVV10": -0.02}}, {"quantity": "saddle's energy from the gas", "definition": "The energy of the saddle less that of the reactants apart. It's negative where the saddle lies below the gas's level.", "eV": {"r²SCAN+rVV10": -0.64, "rev-vdW-DF2": -0.5, "RPBE": 0.38}, "agreement": "The slab's 2 methods with dispersion agree on the sign, and span 0.14 eV, or 22% of r²SCAN+rVV10's value. RPBE, without dispersion, has the opposite sign to r²SCAN+rVV10.", "zero_point_term_to_add_eV": {"r²SCAN+rVV10": -0.01}}, {"quantity": "reverse barrier", "definition": "The energy of the saddle less that of the path's end.", "eV": {"r²SCAN+rVV10": 1.77, "rev-vdW-DF2": 1.46, "RPBE": 1.23}, "agreement": "The slab's 2 methods with dispersion span 0.31 eV, or 18% of r²SCAN+rVV10's value.", "zero_point_term_to_add_eV": {"r²SCAN+rVV10": 0.01}}, {"quantity": "largest rise", "definition": "Each method's own largest rise from one state to a later one, between the reactants and the products, among the states that it calculated. In r²SCAN+rVV10 it's from the path's start to the saddle.", "eV": {"r²SCAN+rVV10": 0.12, "rev-vdW-DF2": 0.12, "RPBE": 0.38}, "agreement": "The slab's 2 methods with dispersion span 0.00 eV, or 0% of r²SCAN+rVV10's value.", "zero_point_term_to_add_eV": {"r²SCAN+rVV10": -0.02}}, {"quantity": "adsorption energy", "definition": "The energy of the path's start less that of the reactants apart. It's negative where the gas binds, before it reacts. Only places near the reacting sites were searched.", "eV": {"r²SCAN+rVV10": -0.76, "rev-vdW-DF2": -0.62, "RPBE": 0.27}, "agreement": "The slab's 2 methods with dispersion agree on the sign, and span 0.14 eV, or 18% of r²SCAN+rVV10's value. RPBE, without dispersion, has the opposite sign to r²SCAN+rVV10.", "zero_point_term_to_add_eV": {"r²SCAN+rVV10": 0.01}}, {"quantity": "reaction energy", "definition": "The energy of the path's end less that of the reactants apart. It's negative where the step releases energy. The product is the minimum in which this path ends, and may not be the lowest.", "eV": {"r²SCAN+rVV10": -2.41, "rev-vdW-DF2": -1.96, "RPBE": -0.85}, "agreement": "The slab's 2 methods with dispersion agree on the sign, and span 0.45 eV, or 19% of r²SCAN+rVV10's value. RPBE, without dispersion, has the same sign as r²SCAN+rVV10.", "zero_point_term_to_add_eV": {"r²SCAN+rVV10": -0.02}}, {"quantity": "reaction energy to the lowest product found", "definition": "The energy of the same bond's splitting, to the lowest product of a separate search over sites and conformers, which a learned potential proposed and DFT relaxed. No path to that product was calculated. This case's series take this value. In it C81 is bonded to Cl84, Cl83, Cl85 and Si77; Cl82 is bonded to Si79.", "eV": {"r²SCAN+rVV10": -3.81, "rev-vdW-DF2": -3.36, "RPBE": -2.23}, "agreement": "The slab's 2 methods with dispersion agree on the sign, and span 0.45 eV, or 12% of r²SCAN+rVV10's value. RPBE, without dispersion, has the same sign as r²SCAN+rVV10."}], "rate_constants": {"about": "log₁₀ of rates in s⁻¹ over one saddle at one site, by harmonic transition-state theory. Each takes its method's energies, and r²SCAN+rVV10's quantum vibrations of the atoms that the zero-point terms cover, with those under 50 cm⁻¹ raised to that. The spread is that of the methods with dispersion. It isn't the whole error, since tunnelling, other paths, anharmonic motion and the other atoms' entropy are left out. None is given where a barrier is too low for the theory, or from a molecule that the method binds by under 3kT. They haven't been checked against measurements, and aren't rates of growth or etching.", "tables": [{"of": "From the path's start over the saddle. The molecule can desorb instead, so this doesn't rank gases by how readily they react.", "rates": [{"celsius": 25, "log10_per_second": {"r²SCAN+rVV10": 10.9, "rev-vdW-DF2": 10.8, "RPBE": null}, "spread_in_decades": 0.1}, {"celsius": 250, "log10_per_second": {"r²SCAN+rVV10": 11.7, "rev-vdW-DF2": 11.7, "RPBE": null}, "spread_in_decades": 0.0}, {"celsius": 600, "log10_per_second": {"r²SCAN+rVV10": 12.1, "rev-vdW-DF2": 12.1, "RPBE": null}, "spread_in_decades": 0.0}]}, {"of": "Backwards from the path's end over the saddle.", "rates": [{"celsius": 25, "log10_per_second": {"r²SCAN+rVV10": -17.8, "rev-vdW-DF2": -12.6, "RPBE": -8.8}, "spread_in_decades": 5.2}, {"celsius": 250, "log10_per_second": {"r²SCAN+rVV10": -4.9, "rev-vdW-DF2": -1.9, "RPBE": 0.3}, "spread_in_decades": 3.0}, {"celsius": 600, "log10_per_second": {"r²SCAN+rVV10": 2.0, "rev-vdW-DF2": 3.7, "RPBE": 5.1}, "spread_in_decades": 1.7}]}]}, "states": {"about": "All of these are r²SCAN+rVV10's, unless a key names another method. An atom's number is its place in the cell, and a bonded neighbour is any atom within about 1.3 times the sum of the covalent radii, which at a saddle can be a mere contact. Energies count from the surface before the step, with any arriving gas far away. An imaginary wavenumber is from DFT's curvature along a direction that the optimiser's model gave, so its size is a lower limit. Bader's charges are left out where their basins were doubtful, and on a slab with covalent bonds between like atoms, where their signs can mislead. Löwdin's are on another scale, and are too positive by the electrons that their orbitals miss, as their mean shows. Where a molecule has no bound empty level, its LUMO is a state of its box. The dipole is the whole cell's, and is positive where its positive end is on top.", "in_order": [{"state": "the surface before the step", "is": "a minimum", "bonded_neighbours_Å": {"Si73": "Ni71 2.22, Ni65 2.34, Ni53 2.36, Ni49 2.36, Si61 2.46"}, "loewdin_charges_e": {"Si73": -0.29, "mean of all atoms": 0.12}, "work_function_eV": 4.78, "dipole_e_Å": 0.1}, {"state": "the arriving gas", "is": "a molecule of CCl₄", "lengths_Å": {"Cl82–C81": 1.77}, "bonded_neighbours_Å": {"C81": "Cl83 1.77, Cl84 1.77, Cl82 1.77, Cl85 1.77", "Cl82": "C81 1.77"}, "loewdin_charges_e": {"C81": 0.1, "Cl82": 0.04, "mean of all atoms": 0.05}, "homo_lumo_gap_eV": {"r²SCAN+rVV10": 5.31}}, {"state": "the path's start", "is": "a minimum", "energy_eV": -0.76, "lengths_Å": {"Cl82–C81": 1.78, "Si73–Cl82": 4.0}, "bonded_neighbours_Å": {"Si73": "Ni71 2.22, Ni65 2.36, Ni53 2.36, Ni49 2.37, Si61 2.46", "C81": "Cl84 1.75, Cl83 1.75, Cl82 1.78, Cl85 1.88", "Cl82": "C81 1.78"}, "loewdin_charges_e": {"Si73": -0.32, "C81": 0.05, "Cl82": 0.1, "mean of all atoms": 0.12}, "work_function_eV": 4.26, "dipole_e_Å": 0.43, "other_bonds_since_the_reactants": "Ni66–Cl85 formed"}, {"state": "the saddle", "is": "a saddle", "energy_eV": -0.64, "lengths_Å": {"Cl82–C81": 1.87, "Si73–Cl82": 2.73}, "imaginary_wavenumber_per_cm": 96, "bonded_neighbours_Å": {"Si73": "Ni71 2.22, Ni49 2.36, Ni65 2.36, Ni53 2.39, Si61 2.45", "C81": "Cl83 1.75, Cl84 1.75, Cl85 1.83, Cl82 1.87", "Cl82": "C81 1.87"}, "loewdin_charges_e": {"Si73": -0.28, "C81": 0.03, "Cl82": 0.01, "mean of all atoms": 0.12}, "work_function_eV": 4.41, "dipole_e_Å": 0.33, "other_bonds_since_the_reactants": "Ni66–Cl85 formed"}, {"state": "the path's end", "is": "a minimum", "energy_eV": -2.41, "lengths_Å": {"Cl82–C81": 4.65, "Si73–Cl82": 2.09}, "bonded_neighbours_Å": {"Si73": "Cl82 2.09, Ni71 2.26, Ni49 2.37, Ni53 2.40, Ni65 2.42, Si61 2.52", "C81": "Cl83 1.73, Cl85 1.74", "Cl82": "Si73 2.09"}, "loewdin_charges_e": {"Si73": 0.0, "C81": -0.22, "Cl82": -0.22, "mean of all atoms": 0.12}, "work_function_eV": 5.16, "dipole_e_Å": -0.13, "other_bonds_since_the_reactants": "Ni66–Cl85, Ni70–Cl83 and Si77–Cl84 formed, and C81–Cl84 parted"}]}, "structures": {"about": "Positions in Å of the reacting groups and the atoms that hold them, with the vacuum along +z. The minima and saddles are r²SCAN+rVV10's. The slab is periodic in its plane, so two bonded atoms may be printed a cell apart.", "the path's start": "Ni49 0.01 1.66 11.26; Ni53 2.54 1.14 11.21; Si61 3.49 3.34 11.16; Ni65 2.46 4.96 12.53; Ni66 2.43 -1.53 12.81; Ni70 5.02 -2.16 12.47; Ni71 -0.11 4.20 12.61; Si73 1.59 2.78 12.63; Si77 4.09 -0.05 12.43; C81 3.28 -0.40 15.98; Cl82 4.06 1.01 15.22; Cl83 2.64 0.03 17.55; Cl84 4.40 -1.74 16.08; Cl85 1.82 -0.92 14.91", "the saddle": "Ni49 0.02 1.66 11.26; Ni53 2.55 1.14 11.19; Si61 3.49 3.34 11.17; Ni65 2.47 4.98 12.52; Ni66 2.44 -1.55 12.84; Ni70 5.03 -2.17 12.47; Ni71 -0.12 4.23 12.61; Si73 1.58 2.79 12.62; Si77 4.08 -0.06 12.46; C81 2.71 0.09 15.97; Cl82 2.18 1.59 15.00; Cl83 2.07 0.15 17.60; Cl84 4.46 -0.01 15.96; Cl85 2.00 -1.37 15.12", "the path's end": "Ni49 0.03 1.65 11.25; Ni53 2.56 1.11 11.27; Si61 3.46 3.29 11.20; Ni65 2.43 4.94 12.46; Ni66 2.47 -1.51 12.81; Ni70 4.99 -2.26 12.70; Ni71 -0.11 4.24 12.59; Si73 1.55 2.71 12.74; Si77 4.13 0.09 12.72; C81 3.60 -1.84 16.08; Cl82 1.61 2.14 14.74; Cl83 4.89 -2.45 15.12; Cl84 4.78 0.85 14.56; Cl85 2.25 -1.39 15.08"}, "notes_on_the_results": {"doubts": ["This five-layer slab takes a (1×2) distortion of up to 0.5 Å, which is calculated and not a measured one, and an adsorbate can change it.", "By the path's end, C81–Cl84 parted too. The search didn't ask for that, and the energies include it.", "The single point of the path's end has a force of 0.15 eV/Å, where the run that made its structure had 0.02."]}, "run_times": ["search for the step's paths with the learned potential PET-MAD and D3(BJ) (85 atoms): 1,869 s on 16 vCPUs (AMD EPYC).", "starts for a second search with the learned potential PET-MAD and D3(BJ) (85 atoms): 383 s on 8 vCPUs (AMD EPYC).", "searches for saddles and their ends with a learned potential, and not DFT (85 atoms): 11 s on one shared H100.", "single points on a second search's paths with the learned potential PET-MAD and D3(BJ) (85 atoms): 65 s on 4 vCPUs (AMD EPYC).", "r²SCAN+rVV10 relaxation, with the learned potential PET-MAD choosing the steps, 6 runs (80 to 85 atoms): 142 to 221 s each on 16 vCPUs (AMD EPYC, AMD EPYC 9755).", "r²SCAN+rVV10 single point, with a search for lower electronic states, 9 runs (80 to 85 atoms): 381 to 904 s each on 16 vCPUs (AMD EPYC, AMD EPYC 9755).", "r²SCAN+rVV10 relaxation of a molecule in the DFT code, with the learned potential PET-MAD choosing the steps (5 atoms): 13 s on 8 vCPUs (AMD EPYC).", "r²SCAN+rVV10 single point of a molecule in the DFT code, with a search for lower electronic states (5 atoms): 16 s on 8 vCPUs (AMD EPYC).", "r²SCAN+rVV10 search for saddles and their ends in the DFT code, with the learned potential PET-MAD choosing the steps (85 atoms): 3,094 s on 16 vCPUs (AMD EPYC).", "rev-vdW-DF2 single point, with a search for lower electronic states, 2 runs (80 to 85 atoms): 240 to 339 s each on 16 vCPUs (AMD EPYC, Intel Xeon 6975P-C).", "RPBE single point, with a search for lower electronic states, 2 runs (80 to 85 atoms): 378 to 407 s each on 16 vCPUs (AMD EPYC, AMD EPYC 9755).", "rev-vdW-DF2 single point of a molecule in the DFT code, with a search for lower electronic states (5 atoms): 15 s on 8 vCPUs (AMD EPYC).", "RPBE single point of a molecule in the DFT code, with a search for lower electronic states (5 atoms): 16 s on 8 vCPUs (Intel Xeon).", "rev-vdW-DF2 single points on 3 structures in the DFT code, with a search for lower electronic states (85 atoms): 1,741 s on 16 vCPUs (Intel Xeon).", "RPBE single points on 3 structures in the DFT code, with a search for lower electronic states (85 atoms): 1,204 s on 16 vCPUs (AMD EPYC).", "r²SCAN+rVV10 force constants by finite differences in the DFT code, 4 runs (80 to 85 atoms): 1,837 to 3,411 s each on 16 vCPUs (AMD EPYC 9755).", "r²SCAN+rVV10 force constants by finite differences in the DFT code (5 atoms): 65 s on 8 vCPUs (AMD EPYC)."]}